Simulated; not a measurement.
{"formula": "Rb3Ru2Cl9", "space_group": "P6_3/mmc", "property": "phonon spectrum", "method": {"name": "harmonic phonons by finite displacements in r²SCAN+rVV10", "program": "The DFT code for the forces and phonopy 4.13 for the interpolation, with our own scripts for the force constants and sums", "known_error": "In our tests of r²SCAN on insulators without moments, the highest optical frequency at Γ, without any longitudinal shift, was typically 1.3% from the measured one (91 crystals) and the entropy at 298 K 1.2% (62), with nine in ten within about 6 and 4%, but one soft polar mode was 30% too low."}, "notes": ["The force constants are from frozen waves at 4 distinct wavevectors, on a superlattice that is at least 13 Å across.", "The LO–TO splitting is from Born charges and ε∞ found by perturbation theory with r²SCAN.", "The sums over the modes are given whether or not the crystal survives to each temperature, and leave out anharmonicity and thermal expansion.", "An instability between the calculated wavevectors could be missed, as could a weak one to a uniform strain.", "The Debye temperature is that of a Debye spectrum with the same mean frequency, and can lie far from the usual one, which rests on the sound waves.", "The dispersion's lines are in the reciprocal axes of the conventional cell, and run from Γ up to the wave that doubles the primitive cell. A point with * is interpolated, which is least sure for the lowest branches, and can make a real mode imaginary. At ζ = 0 the longitudinal modes have their shift for that direction."], "caution": "The crystal's structure or ground state is in some doubt; see the notes after the results.", "structure": {"cell": {"a": 6.962, "c": 16.932}, "sites": [["Rb", "2b", 0, 0, 0.25], ["Rb", "4f", "1/3", "2/3", 0.0719], ["Ru", "4f", "1/3", "2/3", 0.6724], ["Cl", "6h", 0.5007, 0.0014, 0.25], ["Cl", "12k", 0.1751, 0.3502, 0.5925]], "relaxed_in": "r²SCAN+rVV10", "starting_structure": "a calculated one from the Alexandria database"}, "values": {"has_imaginary_modes": false, "highest_frequency_cm-1": 351, "optical_frequencies_at_gamma_cm-1": [28, 28, 32, 32, 48, 51, 53, 53, 58, 58, 58, 63, 63, 65, 65, 71, 73, 74, 74, 74, 74, 75, 75, 76, 76, 78, 80, 99, 99, 107, 107, 111, 115, 148, 148, 149, 149, 150, 150, 167, 168, 169, 169, 172, 172, 184, 184, 185, 185, 189, 189, 189, 189, 190, 192, 208, 209, 241, 241, 241, 241, 256, 260, 285, 285, 287, 287, 312, 312, 316, 316, 319, 319, 324, 330, 330, 335, 335, 339, 350, 351], "frequencies_at_zone_boundary_cm-1": {"A": [15, 15, 15, 15, 31, 31, 43, 43, 43, 43, 55, 55, 62, 62, 62, 62, 70, 70, 70, 70, 71, 71, 75, 75, 75, 75, 75, 75, 88, 88, 104, 104, 104, 104, 113, 113, 149, 149, 149, 149, 149, 149, 167, 167, 170, 170, 170, 170, 184, 184, 184, 184, 189, 189, 189, 189, 192, 192, 209, 209, 241, 241, 241, 241, 260, 260, 286, 286, 286, 286, 315, 315, 315, 315, 316, 316, 333, 333, 333, 333, 337, 337, 350, 350], "M": [33, 37, 43, 45, 46, 52, 52, 53, 57, 61, 62, 63, 63, 65, 66, 66, 67, 72, 72, 73, 73, 73, 76, 78, 79, 79, 82, 84, 87, 87, 104, 106, 111, 117, 120, 122, 140, 143, 144, 148, 150, 153, 163, 166, 171, 172, 173, 173, 178, 179, 184, 184, 185, 185, 186, 187, 190, 193, 201, 202, 241, 241, 243, 244, 252, 253, 285, 287, 294, 297, 303, 304, 311, 315, 316, 317, 322, 329, 331, 332, 340, 340, 344, 351], "L": [38, 38, 39, 39, 50, 50, 54, 54, 56, 56, 60, 60, 67, 67, 67, 67, 70, 70, 72, 72, 73, 73, 77, 77, 80, 80, 83, 83, 87, 87, 104, 104, 114, 114, 122, 122, 141, 141, 146, 146, 152, 152, 164, 164, 171, 171, 173, 173, 178, 178, 184, 184, 185, 185, 186, 186, 192, 192, 201, 201, 241, 241, 244, 244, 253, 253, 286, 286, 295, 295, 303, 303, 313, 313, 317, 317, 324, 324, 331, 331, 341, 341, 348, 348]}, "dispersion_cm-1": {"(ζ, 0, 0)": {"ζ = 0": [0, 0, 0, 28, 28, 32, 32, 48, 51, 53, 53, 58, 58, 60, 63, 63, 65, 65, 71, 73, 74, 74, 74, 75, 75, 76, 76, 79, 80, 87, 99, 99, 107, 111, 112, 115, 148, 148, 149, 149, 150, 150, 167, 168, 169, 169, 172, 172, 184, 184, 185, 185, 189, 189, 189, 189, 190, 192, 208, 209, 241, 241, 241, 241, 256, 260, 285, 285, 287, 287, 312, 312, 316, 316, 319, 319, 324, 330, 330, 335, 339, 348, 350, 351], "ζ = 1/4*": [21, 24, 37, 37, 40, 43, 48, 50, 54, 56, 58, 59, 61, 63, 63, 64, 65, 66, 70, 72, 74, 74, 75, 76, 77, 78, 81, 82, 83, 86, 101, 105, 107, 114, 115, 118, 144, 146, 146, 149, 150, 151, 165, 168, 170, 170, 171, 172, 182, 182, 184, 185, 187, 187, 188, 189, 190, 191, 204, 206, 241, 241, 242, 242, 254, 257, 285, 287, 289, 291, 309, 311, 312, 313, 317, 319, 322, 330, 334, 335, 337, 345, 347, 350], "ζ = 1/2": [33, 37, 43, 45, 46, 52, 52, 53, 57, 61, 62, 63, 63, 65, 66, 66, 67, 72, 72, 73, 73, 73, 76, 78, 79, 79, 82, 84, 87, 87, 104, 106, 111, 117, 120, 122, 140, 143, 144, 148, 150, 153, 163, 166, 171, 172, 173, 173, 178, 179, 184, 184, 185, 185, 186, 187, 190, 193, 201, 202, 241, 241, 243, 244, 252, 253, 285, 287, 294, 297, 303, 304, 311, 315, 316, 317, 322, 329, 331, 332, 340, 340, 344, 351]}, "(ζ, ζ, 0)": {"ζ = 0": [0, 0, 0, 28, 28, 32, 32, 48, 51, 53, 53, 58, 58, 60, 63, 63, 65, 65, 71, 73, 74, 74, 74, 75, 75, 76, 76, 79, 80, 87, 99, 99, 107, 111, 112, 115, 148, 148, 149, 149, 150, 150, 167, 168, 169, 169, 172, 172, 184, 184, 185, 185, 189, 189, 189, 189, 190, 192, 208, 209, 241, 241, 241, 241, 256, 260, 285, 285, 287, 287, 312, 312, 316, 316, 319, 319, 324, 330, 330, 335, 339, 348, 350, 351], "ζ = 1/3*": [41, 41, 45, 51, 52, 52, 52, 58, 58, 60, 60, 61, 62, 63, 63, 67, 69, 70, 76, 76, 77, 77, 78, 78, 79, 79, 83, 83, 84, 84, 106, 106, 110, 115, 122, 122, 141, 141, 147, 147, 149, 155, 166, 168, 168, 169, 174, 174, 180, 181, 181, 182, 184, 184, 186, 188, 190, 190, 200, 200, 241, 242, 243, 243, 252, 252, 289, 291, 291, 292, 301, 301, 313, 313, 317, 320, 320, 329, 333, 340, 340, 342, 342, 342], "ζ = 1/2": [33, 37, 43, 45, 46, 52, 52, 53, 57, 61, 62, 63, 63, 65, 66, 66, 67, 72, 72, 73, 73, 73, 76, 78, 79, 79, 82, 84, 87, 87, 104, 106, 111, 117, 120, 122, 140, 143, 144, 148, 150, 153, 163, 166, 171, 172, 173, 173, 178, 179, 184, 184, 185, 185, 186, 187, 190, 193, 201, 202, 241, 241, 243, 244, 252, 253, 285, 287, 294, 297, 303, 304, 311, 315, 316, 317, 322, 329, 331, 332, 340, 340, 344, 351]}, "(0, 0, ζ)": {"ζ = 0": [0, 0, 0, 28, 28, 32, 32, 48, 51, 53, 53, 58, 58, 58, 63, 63, 65, 65, 71, 73, 74, 74, 74, 74, 75, 75, 76, 76, 79, 93, 99, 99, 107, 107, 111, 115, 148, 148, 149, 149, 150, 150, 167, 168, 169, 169, 172, 172, 184, 184, 185, 185, 189, 189, 189, 189, 192, 192, 208, 209, 241, 241, 241, 241, 260, 260, 285, 285, 287, 287, 312, 312, 316, 316, 319, 319, 330, 330, 335, 335, 336, 339, 350, 351], "ζ = 1/4*": [7, 7, 16, 22, 22, 37, 37, 43, 49, 49, 52, 57, 61, 61, 63, 63, 66, 66, 71, 71, 74, 74, 74, 74, 75, 75, 75, 75, 82, 92, 101, 101, 106, 106, 111, 115, 148, 148, 149, 149, 149, 149, 167, 168, 169, 169, 171, 171, 184, 184, 185, 185, 189, 189, 189, 189, 192, 192, 208, 209, 241, 241, 241, 241, 260, 260, 285, 285, 286, 286, 313, 313, 316, 316, 318, 318, 331, 331, 334, 334, 336, 339, 350, 351], "ζ = 1/2": [15, 15, 15, 15, 31, 31, 43, 43, 43, 43, 55, 55, 62, 62, 62, 62, 70, 70, 70, 70, 71, 71, 75, 75, 75, 75, 75, 75, 88, 88, 104, 104, 104, 104, 113, 113, 149, 149, 149, 149, 149, 149, 167, 167, 170, 170, 170, 170, 184, 184, 184, 184, 189, 189, 189, 189, 192, 192, 209, 209, 241, 241, 241, 241, 260, 260, 286, 286, 286, 286, 315, 315, 315, 315, 316, 316, 333, 333, 333, 333, 337, 337, 350, 350]}}, "density_of_states": {"bin_width_cm-1": 20, "percent_of_modes": [0, 3, 9, 18, 5, 6, 1, 7, 8, 11, 2, 0, 7, 0, 5, 7, 5, 4]}, "mean_frequency_cm-1": 166, "mean_frequency_by_element_cm-1": {"Rb": 68, "Ru": 211, "Cl": 189}, "debye_temperature_of_the_mean_frequency_K": 318, "widest_gap_cm-1": 32, "branch_groups": [{"branches": 36, "range_cm-1": [0, 122], "kinetic_energy_percent": {"Rb": 49, "Cl": 41}}, {"branches": 6, "range_cm-1": [140, 155], "kinetic_energy_percent": {"Cl": 88}}, {"branches": 16, "range_cm-1": [163, 193], "kinetic_energy_percent": {"Cl": 91}}, {"branches": 2, "range_cm-1": [200, 209], "kinetic_energy_percent": {"Cl": 76, "Ru": 23}}, {"branches": 4, "range_cm-1": [241, 244], "kinetic_energy_percent": {"Cl": 82, "Ru": 18}}, {"branches": 2, "range_cm-1": [252, 260], "kinetic_energy_percent": {"Cl": 71, "Ru": 29}}, {"branches": 18, "range_cm-1": [285, 351], "kinetic_energy_percent": {"Cl": 73, "Ru": 27}}], "zero_point_energy_meV_per_atom": 30.8, "vibrational_free_energy_meV_per_atom": {"50 K": 30, "100 K": 25, "200 K": 2, "298 K": -31, "600 K": -174, "1000 K": -424}, "vibrational_entropy_J_per_K_mol_atoms": {"50 K": 5.8, "100 K": 14.4, "200 K": 27.6, "298 K": 36.6, "600 K": 53.4, "1000 K": 66.0}, "isochoric_heat_capacity_J_per_K_mol_atoms": {"50 K": 9.0, "100 K": 16.0, "200 K": 21.6, "298 K": 23.3, "600 K": 24.5, "1000 K": 24.8}, "isochoric_specific_heat_at_298_K_J_per_g_K": 0.419, "mean_on_site_force_constant_N_per_m": {"Rb": 25, "Ru": 341, "Cl": 91}, "rms_displacement_along_one_axis_at_298_K_Å": {"Rb": 0.159, "Ru": 0.11, "Cl": 0.142}, "rms_displacement_along_one_axis_at_0_K_Å": {"Rb": 0.056, "Ru": 0.038, "Cl": 0.06}, "rms_displacement_by_axis_at_298_K_Å": {"Rb": {"c": 0.153, "perpendicular to c": 0.162}, "Ru": {"c": 0.113, "perpendicular to c": 0.109}, "Cl": {"c": 0.141, "perpendicular to c": 0.143}}}, "ground_state": {"method": "r²SCAN+rVV10", "program": "dft", "energy_above_hull_meV_per_atom": 0, "magnetic_order": "none"}, "notes_on_the_results": {"notes": ["The optical frequencies at Γ are without the shift of the longitudinal modes, which takes none above the highest.", "The zone's boundary is listed only where a wave doubles the cell. The softest mode there has 42% of its kinetic energy on Cl, 33% on Rb and 25% on Ru, and moves the atoms mostly perpendicular to c.", "The remaining notes are on the crystal's structure and ground state.", "At its size, the gap in r²SCAN+rVV10 is typically 20 to 40% too narrow, by our tests, and can be under half the real one."]}, "run_times": {"this_property": ["r²SCAN+rVV10 single point, 45 runs: from 27 s (28 atoms, 144 k-points) to 4.7 min (56 atoms, 72 k-points) on 16 vCPUs, summing to 1.7 h.", "r²SCAN DFPT permittivity and Born charges with their ground state (28 atoms, 81 k-points, further k-points of its own for the field's response): 34 s on 16 vCPUs (Intel Xeon).", "phonopy, phonon spectrum and thermal properties from given force constants (28 atoms): 6 s on 4 vCPUs (AMD EPYC).", "phonopy, phonon density of states from given force constants (28 atoms): 3 s on 4 vCPUs (AMD EPYC).", "phonopy, phonon dispersion from given force constants (28 atoms): 3 s on 4 vCPUs (AMD EPYC).", "Together these used 27 vCPU-hours."]}}